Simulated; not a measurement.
{"property": "capture of carriers at a defect's level", "host": "4H-SiC", "formula": "SiC", "space_group": "P6_3mc", "defect": "an interstitial N next to an interstitial O", "symbol": "N_i–O_i", "level": "(0/-1)", "series": ["Capture at the levels of N_i–O_i in 4H-SiC", "Capture at the (0/-1) level of N_i in 4H-SiC, alone and with a neighbouring defect", "Capture at the (0/-1) level of O_i in 4H-SiC, alone and with a neighbouring defect"], "method": "Every value is calculated by DFT, and not measured, in our plane-wave PAW DFT code. Each is under its method's name: the screened hybrid HSE06; DD-r²SCAN, which is r²SCAN with a share of 1/ε∞ = 0.151 of unscreened exact exchange; the middle-range hybrid HISS; or plain r²SCAN, whose gap is too narrow. The cell has 160 sites, on r²SCAN's lattice, with a shifted 2×2×2 k-mesh and smooth cutoffs centred on 510 eV (HSE06 and HISS) and 540 eV (DD-r²SCAN and r²SCAN). Each charge's start came from a search of many sites, shapes and spins in r²SCAN and HSE06, on an earlier build. HSE06 relaxed those starts. To find two states that a downhill path joins, one charge's structure is then given the other charge and relaxed. Each method relaxed both states at those spins, and followed each along the line through the minima, with closed shells kept unpolarised. Lower electronic states were searched for at both minima's structures, and not at the other points. The points take a looser SCF tolerance than the default, which moved a test's energy by under 0.2 meV. Where the carrier leaves its orbital on the defect, the difference of the two curves is extended as a straight line. Levels have Kumagai and Oba's correction (Phys. Rev. B 89, 195205), and count from that method's own band edges. The ions beyond the cell are added, as a second vibration that a point charge displaces, to the relaxation energies, Huang–Rhys factors, light, barriers and cross-sections. Cross-sections follow Alkauskas, Yan and Van de Walle (Phys. Rev. B 90, 075202), on each method's anharmonic curves. All take HSE06's electron–phonon coupling with the bands within 26 meV of the edge, uncorrected for the cell's charge, and a point charge's Sommerfeld factor at HSE06's harmonic mean mass. That analysis is by our own code. There is no spin–orbit coupling, dispersion term, vibrational entropy or narrowing of the gap by vibrations.", "lab_check": {"result": "This kind missed most of the marks that were set before it was compared with measurements. Only its levels passed. The figures are HSE06's, mostly for Si, Ge and GaN, and no gate oxide or silicon nitride was checked.", "levels": "Passed in HSE06 and DD-r²SCAN, and missed in the other two. 55 of 57 were found, and missed by 0.13 eV on average (10% of the gap), and by up to 0.67. DD-r²SCAN's missed by 0.13, HISS's by 0.18 and r²SCAN's by 0.28. Differences within a host missed by 0.14 eV, which is 90% of their mean size, though those over 0.2 eV had the right sign in 93% of pairs. The only three in oxides (Ga₂O₃ and ZnO) were all about 0.4 eV too shallow (34 to 71% of their depth). HSE06's gaps of GaN and AlN are 8% too narrow, and the other hybrids' 5 to 16% too wide. Oxides' gaps may be further off.", "relaxation_energies": "Missed. 20 were too large by 0.17 eV on average (53% of the measured mean), as an offset and not a factor, and the other hybrids' were larger still. In GaN about 0.07 eV of that comes from how the measured ones are defined. Changes within a host were good to 28%, and those over 0.1 eV had the right sign in 96% of pairs. Ten phonon energies were 37% too low, largely as they leave out the ions beyond the cell.", "light": "Missed. All 16 energies were too low, by 0.45 eV on average (17%; DD-r²SCAN's missed by 12% and HISS's by 11%) and by up to 1.3 in ZnO, though changes over 0.2 eV within a host all had the right sign. Ten widths in GaN were within 11% on average, but their order was unreliable.", "cross_sections": "Missed badly. 30 of 44 got a value. The 16 that release under three times their relaxation energy were off by a median factor of 10, and by up to 10⁵. The other 14 were off by a median factor of about 6,000, and by up to 10¹⁰ or more, nearly all too low, as were all 7 at attractive centres.", "barriers": "Missed. The cross-sections' own had a value for only 11, which missed by 0.02 eV on average, or as much as their size. Of the 16 classical barriers on the curves, 8 were under 0.1 eV, and the rest were 0.12 to 2.3 eV. So a high barrier or a small cross-section here doesn't show that the real capture is slow."}, "known_error": "A random sample, of 69 levels of 25 defects, was repeated in HSE06 in a cell about twice as large, at one k-point. In gaps over 2 eV the levels moved by 0.3% of the gap on average, the relaxation energies by 1.5% of their mean and the barriers by 5% of theirs. In narrower gaps those were 1.3%, 7% and 27%, the last mostly in a few cases. Cross-sections typically moved under twofold, but at worst by over 10⁵ (in Ge). By the later, fuller set of those repeats, about one in nine distances between the minima, and one in seven Huang–Rhys factors, moved by 10% or more. Searching 26 crossings in all coordinates changed their barriers by about 20% of their mean, and lowered 5 by over 0.1 eV. In a small cell, VASP's HSE06 repeated 172 sums of the two relaxation energies to 0.3% of their mean in the wider gaps, and to 0.5% in the narrower. In one more it ended in another electronic state, and was 55% higher. A barrier that rests on an extended curve is rough. Searching 61 defects again, with three times the random moves, found a lower state at 7 of their 183 stable charges (4%).", "definitions": "Q is the mass-weighted distance along the straight line from the higher charge's minimum (x = 0) to the lower's (x = 1). A charge's relaxation energy is its energy at the other's structure above its own minimum. Its phonon energy is from the cell's curvature along Q about that minimum, and its Huang–Rhys factor counts the phonons in its relaxation. A barrier on the curves is the least classical energy at which the two states meet, with the carrier at its band's edge. Tunnelling or a crossing off the line can make a real activation energy far lower, and a repulsive centre's field adds to it. Marcus's is (released − λ)²/4λ, for the mean relaxation energy λ, where the two are within twofold. A capture is inverted if it releases more than the final charge's relaxation energy. Light's energies are vertical ones, between the level and that band's edge. They're given where they lie in the gap and both charges keep the carrier on the defect, and don't show that it glows. A width is at half height, for a Gaussian. It takes one vibration along the line for all those in the cell, and so is narrower than they would give wherever soft and stiff ones both take part. A cross-section is for direct capture by many phonons alone, into one final structure, and is the coefficient over √(3kT/m), with the density-of-states mass. It leaves out capture through excited or hydrogen-like states, other vibrations, Auger capture and light, so a real one can be far larger. The carrier is taken to be in its band, though many oxides trap holes by themselves. A host's atom between the sites, with an empty site beside it, has sometimes just swung aside by about 1 Å, with its bonds whole. A small v is a vacancy.", "notes_with_values_in_HSE06_unless_they_name_another_method": ["Some of these results are doubtful; see the notes after them."], "band_gap_eV": {"HSE06": 3.14, "DD-r²SCAN": 3.5, "HISS": 3.68, "r²SCAN": 2.61}, "level_above_valence_band_eV": {"HSE06": 1.28, "DD-r²SCAN": 1.42, "HISS": 1.47, "r²SCAN": 0.97}, "distance_between_the_minima_u½Å": {"HSE06": 0.8, "DD-r²SCAN": 0.81, "HISS": 0.84, "r²SCAN": 0.78}, "longest_move_of_an_atom_Å": {"HSE06": 0.07, "DD-r²SCAN": 0.07, "HISS": 0.08, "r²SCAN": 0.07}, "part_of_each_relaxation_energy_from_ions_beyond_the_cell_eV": 0.09, "states": [{"charge": 0, "net_spin_μB": 1, "structure_in_HSE06": "One O lies between the sites, with 1 C at 1.36 Å and 3 Si at 1.81 to 2.10 Å. One N lies 0.68 Å from a 4-fold site of C, with 1 C at 1.35 Å and 2 Si at 1.72 to 1.83 Å. Those two atoms are 2.11 Å apart. Of the host's other atoms, these have drawn apart: C–Si from 1.88 to 2.73 Å.", "relaxation_energy_eV": {"HSE06": 0.51, "DD-r²SCAN": 0.52, "HISS": 0.58, "r²SCAN": 0.45}, "phonon_energy_meV": {"HSE06": 74, "DD-r²SCAN": 74, "HISS": 76, "r²SCAN": 71}, "Huang_Rhys_factor": {"HSE06": 6.4, "DD-r²SCAN": 6.6, "HISS": 7.2, "r²SCAN": 5.8}}, {"charge": -1, "net_spin_μB": 0, "structure_in_HSE06": "One O lies between the sites, with 1 C at 1.42 Å and 3 Si at 1.84 to 2.01 Å. One N lies 0.71 Å from a 4-fold site of C, with 1 C at 1.41 Å and 2 Si at 1.68 to 1.74 Å. Those two atoms are 2.15 Å apart. Of the host's other atoms, these have drawn apart: C–Si from 1.88 to 2.71 Å.", "relaxation_energy_eV": {"HSE06": 0.53, "DD-r²SCAN": 0.54, "HISS": 0.61, "r²SCAN": 0.48}, "phonon_energy_meV": {"HSE06": 77, "DD-r²SCAN": 78, "HISS": 81, "r²SCAN": 75}, "Huang_Rhys_factor": {"HSE06": 6.4, "DD-r²SCAN": 6.6, "HISS": 7.1, "r²SCAN": 5.9}}], "electron_capture": {"reaction": "N_i–O_i(0) + e⁻ → N_i–O_i(-1)", "centre": "neutral", "energy_released_eV": {"HSE06": 1.86, "DD-r²SCAN": 2.09, "HISS": 2.21, "r²SCAN": 1.64}, "Marcus's_barrier_eV": {"HSE06": 0.86, "DD-r²SCAN": 1.14, "HISS": 1.1, "r²SCAN": 0.74}, "emitted_light_eV": {"HSE06": 1.33, "DD-r²SCAN": 1.54, "HISS": 1.6, "r²SCAN": 1.16}, "its_width_at_0_K_eV": {"HSE06": 0.49, "DD-r²SCAN": 0.5, "HISS": 0.53, "r²SCAN": 0.46}, "absorbed_light_that_frees_the_carrier_eV": {"HSE06": 2.37, "DD-r²SCAN": 2.61, "HISS": 2.79, "r²SCAN": 2.09}, "doubts_on_the_cross_section": "In HSE06 the capture releases over three times its relaxation energy, where one vibration gives far too little, and other routes usually take over.", "direct_multiphonon_cross_section_at_300_K_cm²": {"HSE06": 4.6e-21, "DD-r²SCAN": 2.2e-22, "HISS": 2.9e-22, "r²SCAN": 2.4e-20}, "its_range_among_the_hybrids_in_decades": 1.3, "in_HSE06": {"coupling_eV_per_u½Å": 0.017, "coupling_taken_at": "N_i–O_i(-1)", "Sommerfeld_factor_at_300_K": 1.0, "coefficient_at_300_K_cm³_per_s": 9.1e-14, "cross_section_cm²": {"150 K": 4.1e-21, "450 K": 9.1e-21}, "its_activation_energy_near_300_K_eV": 0.03}}, "hole_capture": {"reaction": "N_i–O_i(-1) + h⁺ → N_i–O_i(0)", "centre": "attractive", "energy_released_eV": {"HSE06": 1.28, "DD-r²SCAN": 1.42, "HISS": 1.47, "r²SCAN": 0.97}, "barrier_rests_on_an_extended_curve_in": "HSE06, DD-r²SCAN, HISS and r²SCAN", "Marcus's_barrier_eV": {"HSE06": 0.28, "DD-r²SCAN": 0.37, "HISS": 0.32, "r²SCAN": 0.14}, "emitted_light_eV": {"HSE06": 0.77, "DD-r²SCAN": 0.9, "HISS": 0.89, "r²SCAN": 0.52}, "its_width_at_0_K_eV": {"HSE06": 0.47, "DD-r²SCAN": 0.48, "HISS": 0.51}, "absorbed_light_that_frees_the_carrier_eV": {"HSE06": 1.81, "DD-r²SCAN": 1.96, "HISS": 2.08, "r²SCAN": 1.45}, "doubts_on_the_cross_section": "An attractive centre often captures much faster through its hydrogen-like states.", "direct_multiphonon_cross_section_at_300_K_cm²": {"HSE06": 2.7e-17, "DD-r²SCAN": 7.1e-18, "HISS": 1.5e-17, "r²SCAN": 2.3e-16}, "its_range_among_the_hybrids_in_decades": 0.6, "in_HSE06": {"coupling_eV_per_u½Å": 0.0088, "coupling_taken_at": "N_i–O_i(0)", "Sommerfeld_factor_at_300_K": 13.0, "coefficient_at_300_K_cm³_per_s": 2.5e-10, "cross_section_cm²": {"150 K": 4.5e-17, "450 K": 2.7e-17}, "its_activation_energy_near_300_K_eV": -0.01}}, "agreement_between_methods": {"the_level_lies": {"in the gap's lower half": "HSE06, DD-r²SCAN, HISS and r²SCAN"}, "the_lower_barrier_on_the_curves_is": {"the hole's": "HSE06, DD-r²SCAN, HISS and r²SCAN"}, "the_electron's_capture_is": {"inverted": "HSE06, DD-r²SCAN, HISS and r²SCAN"}, "the_hole's_capture_is": {"inverted": "HSE06, DD-r²SCAN, HISS and r²SCAN"}, "range_of_λ_among_the_hybrids_as_percent_of_its_mean": 14}, "atoms_in_HSE06": {"orbital_that_takes_the_carrier": "By Löwdin's projections at x = 0.5 and one k-point, which can make like atoms differ, it has 37% on N1 (mostly p), 14% on C1 (mostly p), 6% on Si6 (mostly p), 6% on O1 (mostly p) and 6% on Si5 (mostly p), and 3% on the half of the atoms that is furthest from the defect.", "bonds_and_near_distances_that_change_most_Å_from_0_to_-1": ["Si3–O1 2.095 → 2.003", "Si2–N1 1.826 → 1.736", "Si4–O1 2.096 → 2.012", "C1–N1 1.348 → 1.411", "C1–Si6 1.891 → 1.834", "C1–O1 1.360 → 1.415"], "columns": "atom | place at x = 0, in Å from the defect's middle | move to x = 1, in Å | moments at x = 0 and 1, in μB | Bader charges likewise", "nearest_atoms": ["O1 | -0.01 -1.00 -0.34 | 0.00 -0.07 -0.01 | 0.07 0.00 | -1.45 -1.48", "N1 | 0.01 1.00 0.34 | 0.00 -0.01 -0.06 | 0.32 0.00 | -1.79 -1.96", "C1 | -0.01 -0.27 0.81 | 0.00 -0.04 0.03 | 0.16 0.00 | -0.10 -0.52", "Si1 | 0.01 2.41 1.31 | 0.00 -0.04 -0.06 | 0.02 0.00 | 2.96 2.96", "Si2 | 0.00 0.46 -1.41 | 0.00 0.00 0.04 | 0.02 0.00 | 2.96 2.99", "Si3 | 1.51 -2.19 -1.16 | -0.03 0.03 0.02 | 0.01 0.00 | 2.86 2.87", "Si4 | -1.52 -2.19 -1.17 | 0.03 0.03 0.02 | 0.01 0.00 | 2.86 2.87", "C2 | -1.62 -0.42 -1.94 | 0.00 0.01 -0.01 | 0.03 0.00 | -2.81 -2.84", "C3 | 1.61 -0.42 -1.95 | 0.00 0.01 -0.01 | 0.03 0.00 | -2.81 -2.84", "C4 | 1.62 -2.38 0.75 | 0.01 -0.02 0.01 | 0.02 0.00 | -2.82 -2.83", "C5 | -1.64 -2.39 0.75 | -0.01 -0.02 0.01 | 0.01 0.00 | -2.81 -2.83", "Si5 | -1.72 -0.69 1.48 | 0.04 0.00 -0.01 | 0.07 0.00 | 2.85 2.86", "Si6 | 1.71 -0.68 1.48 | -0.04 0.00 -0.01 | 0.07 0.00 | 2.85 2.86"]}, "curves_in_HSE06": {"columns": "x | Q in u½Å | the cell's energy in eV above its own minimum, of N_i–O_i(0) | of N_i–O_i(-1). Brackets mark a point that the curve leaves out, as one charge's electrons are changing their state there or before it, and a dash one that wasn't obtained.", "points": ["-2.53 | -2.03 | 2.592 | 4.730", "-1.84 | -1.48 | 1.396 | 3.222", "-1.20 | -0.96 | 0.597 | 2.004", "-0.58 | -0.46 | 0.139 | 1.063", "0.00 | 0.00 | 0.000 | 0.440", "0.25 | 0.20 | 0.026 | 0.250", "0.50 | 0.40 | 0.105 | 0.113", "0.75 | 0.60 | 0.237 | 0.028", "1.00 | 0.80 | 0.421 | 0.000", "2.12 | 1.70 | (1.803) | 0.611", "2.68 | 2.15 | – | 1.412", "3.25 | 2.61 | – | 2.615"]}, "host_crystal": {"primitive_cell_Å": ["3.0779 0.0000 0.0000", "-1.5390 2.6655 0.0000", "0.0000 0.0000 10.0772"], "supercell_matrix": [[0, 4, 0], [2, -1, -1], [-5, -2, 0]], "nearest_image_Å": 12.3, "means_over_directions_in_r²SCAN": {"optical_permittivity": 6.64, "static_permittivity": 10.0, "mean_longitudinal_optical_phonon_meV": 121}, "masses_of_one_band_and_valley_in_HSE06": {"electron": {"density_of_states": 0.35, "harmonic_mean": 0.34}, "hole": {"density_of_states": 1.6, "harmonic_mean": 0.68}}}, "notes_on_the_results": {"notes_with_values_in_HSE06_unless_they_name_another_method": ["N_i–O_i(0) is never the lowest charge (a negative U), by at least 0.33 eV: +1 and -1 are equal at 1.62 eV from the valence band's edge."]}, "run_times": ["HSE06 relaxation and search for lower electronic states in our DFT code, 3 runs (162 atoms): 28 to 35 s each on one H100.", "HSE06 in our DFT code: both charges' relaxations, the points of both curves, and the searches for lower electronic states (162 atoms): 198 s on one H100.", "HSE06 relaxation of the perfect supercell, and band edges in the primitive cell, in our DFT code (160 atoms): 17 s on one H200.", "HSE06 electron–phonon couplings with the band edges in our DFT code (162 atoms): 161 s on one H100.", "DD-r²SCAN in our DFT code: both charges' relaxations, the points of both curves, and the searches for lower electronic states (162 atoms): 342 s on one H100.", "DD-r²SCAN relaxation of the perfect supercell, and band edges in the primitive cell, in our DFT code (160 atoms): 22 s on one H200.", "HISS in our DFT code: both charges' relaxations, the points of both curves, and the searches for lower electronic states (162 atoms): 246 s on one H100.", "HISS relaxation of the perfect supercell, and band edges in the primitive cell, in our DFT code (160 atoms): 24 s on one H200.", "r²SCAN in our DFT code: both charges' relaxations, the points of both curves, and the searches for lower electronic states (162 atoms): 1,423 s on 32 vCPUs (Intel Xeon 6975P-C).", "r²SCAN relaxation of the perfect supercell, and band edges in the primitive cell, in our DFT code (160 atoms): 27 s on 32 vCPUs (AMD EPYC)."]}